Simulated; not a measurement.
{"material": "amorphous Y₀.₆Hf₀.₄O₁.₇ on GaN", "family": "amorphous insulators on GaN and silicon carbide", "design": {"channel": "GaN", "host": "Y", "guest": "Hf", "share": 0.4, "nitrogen": 0}, "what": "one cell of amorphous Y₀.₆Hf₀.₄O₁.₇", "formula": "Hf15Y22O63", "method": "Quenched from the melt with the learned potential PET-MAD, which also gave the vibrations, and relaxed with its cell in r²SCAN (our DFT code). The gap with vibrations is from one snapshot, so its difference from the gap at rest is noisy. A gap is at Γ. It passes over one filled level for every 20 anions, and up to as many empty ones that are spread over fewer than ten atoms. The optical permittivity is from r²SCAN in VASP.", "check_against_measurements": {"summary": "Barriers for holes were compared with 18 photoemission values from three groups, mostly of simple oxides on GaN. A change of insulator within one group's values was 0.63 eV off, against 1.03 eV for predicting no change, but among the metal oxides alone it was hardly better than predicting no change. Barriers for electrons failed the same check (1.6 eV off, no better than no change), and oxynitrides, the interface's own dipole and the other properties are unchecked.", "properties": {"barrier for holes": {"bar": "missed, with an error in a change of 0.63 eV, where 0.5 was allowed and predicting no change gives 1.03", "least_change_taken_as_resolved": "0.65 eV"}}, "failed": {"barrier for electrons": "an error in a change of 1.63 eV, against a bar of 0.50 and 1.60 for predicting no change"}}, "known_limit": "Against 12 measured cases on GaN and SiC, ten of this method's conduction edges were within about 0.8 eV, as often high as low. MgO's was about 3 eV too low, and that of an oxide of Al and Ti 1.5 eV too high. So a change in the barrier for electrons between insulators was no better than predicting none.", "caveats": ["By our own rule, a cell is partly crystallised if its cations' strongest Bragg peak is over half a perfect crystal's. Glassy ones have 0.15 to 0.4 of it, and some lie between.", "The hybrid's gaps of these glasses can miss those of real films by about 2 eV either way. Silica's is 9.9 eV against a measured 8.9 (Afanas'ev and Stesmans, 2000), and MgO's barriers on GaN are 2.3 eV for holes and 0.1 for electrons, against a measured 1.2 and 2.8 (Supardan and colleagues, 2019)."], "quench_ps": 13.8, "partly_crystallised": false, "density_g_cm3": 6.484, "optical_permittivity_zz": 3.79, "gap_ev": {"r2scan": 4.409, "hse06": 5.431, "dielectric_dependent_pbe0": 6.301, "dielectric_dependent_pbe0_with_vibrations": 6.127}, "cations": {"Hf": {"anions_around": 6.2, "median_bond_angstrom": 2.102}, "Y": {"anions_around": 6.409, "median_bond_angstrom": 2.302}}, "largest_force_left_ev_angstrom": 0.022, "structure_from_learned_potential": {"lattice_angstrom": [[11.282, 0.0, 0.0], [0.0, 11.282, 0.0], [0.0, 0.0, 11.282]], "sites_fractional": [["Y", 0.5834, 0.2904, 0.381], ["Y", 0.9934, 0.5905, 0.0734], ["O", 0.4459, 0.5583, 0.1989], ["Hf", 0.815, 0.3568, 0.1773], ["Hf", 0.6649, 0.1062, 0.1482], ["O", 0.2098, 0.9924, 0.5775], ["Y", 0.9815, 0.0934, 0.1369], ["Hf", 0.3052, 0.1783, 0.247], ["O", 0.8489, 0.8734, 0.803], ["O", 0.3195, 0.9905, 0.894], ["Y", 0.1248, 0.9511, 0.41], ["O", 0.9512, 0.256, 0.2493], ["O", 0.217, 0.5277, 0.3324], ["Hf", 0.3566, 0.4368, 0.4215], ["O", 0.0448, 0.2355, 0.0105], ["O", 0.2433, 0.3143, 0.1314], ["O", 0.4268, 0.3019, 0.5233], ["Y", 0.3414, 0.6939, 0.2849], ["O", 0.0117, 0.1536, 0.5581], ["O", 0.866, 0.4494, 0.0268], ["Hf", 0.7431, 0.0247, 0.902], ["Y", 0.9646, 0.0138, 0.6746], ["O", 0.6441, 0.6501, 0.8297], ["O", 0.9665, 0.377, 0.4575], ["O", 0.748, 0.5249, 0.5636], ["O", 0.1671, 0.6911, 0.6728], ["O", 0.2231, 0.2635, 0.3881], ["O", 0.8052, 0.9981, 0.0711], ["Y", 0.6867, 0.5152, 0.9613], ["O", 0.7256, 0.2056, 0.2806], ["Y", 0.0932, 0.3196, 0.6086], ["O", 0.6042, 0.1115, 0.976], ["Hf", 0.3369, 0.1244, 0.5381], ["O", 0.8978, 0.7538, 0.0624], ["Hf", 0.6642, 0.8121, 0.7607], ["Y", 0.8756, 0.1862, 0.4279], ["Y", 0.7269, 0.8173, 0.1142], ["Y", 0.0958, 0.3793, 0.2917], ["O", 0.7375, 0.4372, 0.3232], ["Hf", 0.862, 0.5302, 0.4239], ["O", 0.7881, 0.0342, 0.5351], ["O", 0.1369, 0.7444, 0.0051], ["Y", 0.4346, 0.4009, 0.0922], ["Y", 0.375, 0.3625, 0.7102], ["Hf", 0.1838, 0.6289, 0.5076], ["Y", 0.9549, 0.7252, 0.6655], ["O", 0.9492, 0.5044, 0.2438], ["O", 0.8561, 0.1241, 0.8055], ["O", 0.5531, 0.2604, 0.7321], ["O", 0.6296, 0.9924, 0.7641], ["O", 0.495, 0.5065, 0.9403], ["O", 0.3578, 0.859, 0.19], ["O", 0.3287, 0.7382, 0.861], ["O", 0.9454, 0.0051, 0.3268], ["O", 0.7597, 0.4045, 0.8053], ["O", 0.1809, 0.0682, 0.1799], ["O", 0.7988, 0.2185, 0.0591], ["Y", 0.6223, 0.1068, 0.6099], ["Hf", 0.1768, 0.3298, 0.9517], ["O", 0.6655, 0.9529, 0.2497], ["O", 0.6625, 0.8608, 0.9423], ["Y", 0.2849, 0.8928, 0.7284], ["O", 0.0502, 0.9695, 0.0077], ["O", 0.1887, 0.7704, 0.3953], ["O", 0.0683, 0.3471, 0.8016], ["O", 0.3661, 0.6232, 0.4801], ["Y", 0.5715, 0.6532, 0.5291], ["O", 0.1514, 0.5027, 0.9887], ["O", 0.5007, 0.7639, 0.6877], ["O", 0.5193, 0.097, 0.4505], ["O", 0.4242, 0.043, 0.6686], ["O", 0.5176, 0.5074, 0.6722], ["O", 0.3035, 0.5191, 0.7967], ["O", 0.4801, 0.1147, 0.194], ["O", 0.7399, 0.7761, 0.6008], ["O", 0.5317, 0.7383, 0.3455], ["O", 0.9985, 0.6152, 0.5092], ["O", 0.4196, 0.3285, 0.2813], ["Hf", 0.6162, 0.5736, 0.2643], ["Y", 0.8157, 0.8782, 0.4296], ["O", 0.7625, 0.6742, 0.3569], ["O", 0.9953, 0.6548, 0.8475], ["O", 0.9765, 0.8699, 0.5373], ["O", 0.2303, 0.4531, 0.5595], ["Hf", 0.6649, 0.3971, 0.6629], ["O", 0.6777, 0.6356, 0.1133], ["Y", 0.2373, 0.9194, 0.0502], ["Hf", 0.9875, 0.8329, 0.9263], ["Y", 0.4531, 0.1187, 0.8532], ["Hf", 0.4582, 0.6209, 0.8094], ["O", 0.083, 0.8825, 0.7759], ["O", 0.5372, 0.4862, 0.4163], ["O", 0.3088, 0.0419, 0.3742], ["O", 0.3454, 0.2814, 0.9045], ["Hf", 0.1804, 0.6349, 0.8561], ["O", 0.6308, 0.3991, 0.1286], ["O", 0.71, 0.2735, 0.5388], ["Y", 0.8984, 0.2942, 0.8924], ["Y", 0.4803, 0.9503, 0.3135], ["O", 0.2512, 0.2232, 0.6612]]}, "structure_after_r2scan": {"lattice_angstrom": [[11.055, -0.016, 0.173], [-0.016, 11.539, 0.136], [0.173, 0.136, 11.328]], "sites_fractional": [["Y", 0.5829, 0.2894, 0.38], ["Y", 0.9777, 0.5963, 0.0729], ["O", 0.4578, 0.5753, 0.201], ["Hf", 0.8216, 0.3475, 0.1757], ["Hf", 0.6628, 0.1064, 0.1374], ["O", 0.2059, 0.9927, 0.5885], ["Y", 0.9873, 0.091, 0.1326], ["Hf", 0.3041, 0.1827, 0.2448], ["O", 0.8651, 0.8794, 0.7997], ["O", 0.3358, 0.9806, 0.8951], ["Y", 0.1262, 0.9464, 0.4165], ["O", 0.9577, 0.2523, 0.2481], ["O", 0.2173, 0.5293, 0.3367], ["Hf", 0.356, 0.4382, 0.4246], ["O", 0.0449, 0.2362, 0.0086], ["O", 0.2397, 0.3231, 0.1343], ["O", 0.4238, 0.3059, 0.5256], ["Y", 0.3517, 0.7045, 0.3009], ["O", 0.0055, 0.1491, 0.5558], ["O", 0.8687, 0.4422, 0.0235], ["Hf", 0.7509, 0.0163, 0.8887], ["Y", 0.0109, 0.0115, 0.6885], ["O", 0.6468, 0.6481, 0.8243], ["O", 0.9669, 0.3789, 0.4564], ["O", 0.7453, 0.5166, 0.5634], ["O", 0.1492, 0.6664, 0.6753], ["O", 0.2218, 0.2659, 0.3907], ["O", 0.8077, 0.9981, 0.0583], ["Y", 0.692, 0.5145, 0.9555], ["O", 0.7217, 0.2005, 0.2731], ["Y", 0.0808, 0.3159, 0.6077], ["O", 0.6106, 0.1076, 0.964], ["Hf", 0.3282, 0.1309, 0.5369], ["O", 0.9063, 0.7717, 0.0813], ["Hf", 0.6625, 0.8095, 0.7546], ["Y", 0.8733, 0.1759, 0.4234], ["Y", 0.7217, 0.8187, 0.1095], ["Y", 0.0989, 0.3827, 0.2893], ["O", 0.7442, 0.4204, 0.3251], ["Hf", 0.8616, 0.5236, 0.4253], ["O", 0.7584, 0.0305, 0.4995], ["O", 0.1394, 0.7467, 0.0072], ["Y", 0.4237, 0.4209, 0.1022], ["Y", 0.3605, 0.3634, 0.7092], ["Hf", 0.1756, 0.62, 0.5092], ["Y", 0.9524, 0.7287, 0.6725], ["O", 0.948, 0.5011, 0.2416], ["O", 0.8736, 0.1206, 0.8039], ["O", 0.5439, 0.2598, 0.7309], ["O", 0.6366, 0.987, 0.7534], ["O", 0.4957, 0.508, 0.9432], ["O", 0.3584, 0.8641, 0.1986], ["O", 0.3312, 0.7312, 0.855], ["O", 0.9524, 0.0003, 0.3261], ["O", 0.7543, 0.3964, 0.8045], ["O", 0.1889, 0.0742, 0.1696], ["O", 0.799, 0.2188, 0.0586], ["Y", 0.6142, 0.107, 0.6057], ["Hf", 0.1716, 0.3409, 0.9524], ["O", 0.6565, 0.9549, 0.2337], ["O", 0.6689, 0.8539, 0.934], ["Y", 0.3102, 0.8906, 0.7312], ["O", 0.0612, 0.9756, 0.9997], ["O", 0.1913, 0.7695, 0.4089], ["O", 0.0681, 0.3537, 0.8017], ["O", 0.3647, 0.6135, 0.4869], ["Y", 0.5746, 0.6513, 0.5197], ["O", 0.1427, 0.5092, 0.9944], ["O", 0.5005, 0.7644, 0.6858], ["O", 0.5064, 0.1098, 0.4481], ["O", 0.4216, 0.0527, 0.6689], ["O", 0.5143, 0.5028, 0.6725], ["O", 0.2984, 0.5158, 0.8056], ["O", 0.4758, 0.1253, 0.1872], ["O", 0.7508, 0.7695, 0.6019], ["O", 0.5121, 0.7809, 0.385], ["O", 0.9863, 0.6251, 0.5026], ["O", 0.4191, 0.3359, 0.281], ["Hf", 0.6322, 0.5504, 0.2518], ["Y", 0.8199, 0.8772, 0.4343], ["O", 0.7393, 0.6552, 0.3587], ["O", 0.9821, 0.6602, 0.8628], ["O", 0.9777, 0.8815, 0.5501], ["O", 0.2222, 0.448, 0.5634], ["Hf", 0.6601, 0.39, 0.663], ["O", 0.7063, 0.6308, 0.1075], ["Y", 0.2449, 0.9184, 0.053], ["Hf", 0.9936, 0.8365, 0.9343], ["Y", 0.4508, 0.1269, 0.8562], ["Hf", 0.4588, 0.6134, 0.8064], ["O", 0.1085, 0.8636, 0.7837], ["O", 0.539, 0.4876, 0.4092], ["O", 0.2978, 0.0494, 0.3758], ["O", 0.3355, 0.2806, 0.9006], ["Hf", 0.1752, 0.638, 0.8581], ["O", 0.6307, 0.4085, 0.133], ["O", 0.7096, 0.2699, 0.539], ["Y", 0.8959, 0.2892, 0.8907], ["Y", 0.4772, 0.9588, 0.3211], ["O", 0.2384, 0.2209, 0.6617]]}, "run_times": ["r²SCAN and HSE06 on the channel's crystal in our DFT code (4 atoms): 11 s on 16 vCPUs (Intel Xeon).", "melt, quench and vibrations of the glass with PET-MAD, 6 runs (100 atoms): 817 to 2,435 s each on 4 vCPUs (AMD EPYC, Intel Xeon).", "r²SCAN relaxation of the glass in our DFT code, 6 runs (100 atoms): 162 to 617 s each on 16 vCPUs (AMD EPYC, Intel Xeon).", "levels of the glass in our DFT code, once with HSE06 and twice with dielectric-dependent PBE0, 6 runs (100 atoms): 438 to 1,400 s each on 16 vCPUs (AMD EPYC, Intel Xeon).", "melt and quench of the insulator on the channel with PET-MAD, 10 runs (285 atoms): 632 to 1,278 s each on 16 vCPUs (AMD EPYC, Intel Xeon).", "r²SCAN relaxation of the stack in our DFT code, 10 runs (375 atoms): 491 to 1,582 s each on 16 vCPUs (AMD EPYC, Intel Xeon)."]}